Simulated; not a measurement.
{"formula": "Y8C3Se3S", "space_group": "R-3m", "property": "plasma frequency and Fermi velocity", "method": {"name": "r²SCAN", "program": "The DFT code and BoltzTraP2 26.3.1", "known_error": "In our tests on 28 metals, its plasma frequencies missed the measured ones by 13% in the median and were mostly too high, most of all in the magnets Fe and FeSn, at 1.7 and 2.6 times the measured."}, "notes": ["BoltzTraP2 interpolated the bands from 85 irreducible k-points. The sums over the Fermi surface are at 300 K, without spin–orbit coupling. The plasma frequency is Drude's, unscreened. All electrons are taken to have one mean free path λ, which isn't calculated. Correlations that make electrons heavier are left out."], "values": {"plasma_frequency_eV": 2.58, "rms_fermi_velocity_1e5_m_per_s": 4.09, "resistivity_times_mean_free_path_1e-16_ohm_m2": 33.1, "lowest_plasma_frequency_eV": 2.12, "highest_plasma_frequency_eV": 2.78, "resistivity_times_mean_free_path_along_best_axis_1e-16_ohm_m2": 28.1, "resistivity_times_mean_free_path_along_worst_axis_1e-16_ohm_m2": 51.3}, "structure": {"cell": {"a": 7.585, "c": 19.359}, "sites": [["Y", "6c", 0, 0, 0.2346], ["Y", "18h", 0.1545, 0.8455, 0.0946], ["C", "9d", 0.5, 0, 0.5], ["Se", "9e", 0.5, 0, 0], ["S", "3b", 0, 0, 0.5]], "relaxed_in": "r²SCAN", "starting_structure": "a calculated one from the Alexandria database"}, "ground_state": {"method": "r²SCAN", "program": "dft", "energy_above_hull_meV_per_atom": 10, "magnetic_order": "none"}, "notes_on_the_results": {"notes": ["The plasma frequency is 2.78 eV in the ab plane and 2.12 along c, with a root mean square of 2.58. On their own k-mesh, these sums have 0.33 states per eV and atom at the Fermi level.", "The resistivity times λ is 28.1 × 10⁻¹⁶ Ω m² in the ab plane and 51.3 along c, with a harmonic mean of 33.1."]}, "run_times": {"this_property": ["r²SCAN single point with band energies, 3 runs (15 atoms, 162 k-points): from 9 s (bands at 32 k-points) to 34 s (bands at 320 k-points) on 16 vCPUs (AMD EPYC), summing to 60 s.", "BoltzTraP2, band interpolation and Boltzmann transport, 2 runs (15 atoms, 3 bands): 3 s (85 irreducible k-points) and 4 s (32 irreducible k-points) on 4 vCPUs (Intel Xeon).", "Together these used 16 vCPU-minutes."]}}